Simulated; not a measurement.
{"formula": "C6H9BrN4O", "space_group": "P-1", "property": "band gap", "method": {"name": "HSE06, without phonons or spin–orbit coupling, but for the values that name the coupling", "program": "dft", "known_error": "In our tests on crystals of molecules or rare-gas atoms, HSE06's gap was 2 to 4.6 eV narrower than our G₀W₀'s and 3.8 narrower than one measured band gap, though 0.3 above one edge of absorption."}, "notes": ["Coordinates of k are in the reciprocal axes of the conventional cell."], "structure": {"cell": {"a": 6.903, "b": 8.497, "c": 8.927, "alpha": 112.14, "beta": 111.05, "gamma": 97.1}, "sites": [["C", "2i", 0.2305, 0.2799, 0.4116], ["C", "2i", 0.2318, 0.5814, 0.287], ["C", "2i", 0.2455, 0.5971, 0.4522], ["C", "2i", 0.2474, 0.4594, 0.5098], ["C", "2i", 0.2564, 0.774, 0.5478], ["C", "2i", 0.2663, 0.4748, 0.6753], ["H", "2i", 0.2137, 0.2117, 0.2759], ["H", "2i", 0.24, 0.7776, 0.1898], ["H", "2i", 0.2231, 0.4687, 0.1723], ["H", "2i", 0.2288, 0.9064, 0.0078], ["H", "2i", 0.2433, 0.9882, 0.4688], ["H", "2i", 0.2637, 0.8458, 0.6796], ["H", "2i", 0.2606, 0.2743, 0.7641], ["H", "2i", 0.2778, 0.5855, 0.7923], ["H", "2i", 0.4297, 0.8382, 0.0504], ["O", "2i", 0.2796, 0.8139, 0.0355], ["N", "2i", 0.2338, 0.7388, 0.2871], ["N", "2i", 0.2393, 0.193, 0.5096], ["N", "2i", 0.2498, 0.8557, 0.4449], ["N", "2i", 0.2624, 0.3144, 0.6695], ["Br", "2i", 0.2325, 0.1493, 0.944]], "relaxed_in": "r²SCAN+rVV10", "starting_structure": "a measured one from the Crystallography Open Database"}, "values": {"band_gap_eV": 4.36, "gap_type": "indirect, but nearly direct", "valence_top_at": "Γ", "conduction_bottom_at": "zone-boundary point k = (0, 0.5, −0.5)", "least_direct_gap_eV": 4.38, "least_direct_gap_at": "zone-boundary point k = (0, 0.5, −0.5)", "band_gap_with_spin_orbit_eV": 4.36}, "ground_state": {"method": "r²SCAN+rVV10", "program": "dft", "energy_above_hull_meV_per_atom": 219, "band_gap_eV": 3.55, "magnetic_order": "none"}, "notes_on_the_results": {"notes": ["Spin–orbit coupling doesn't change the gap in r²SCAN on this structure, and so is taken not to change HSE06's.", "The remaining notes are on the crystal's structure and ground state.", "Its volume ends 6% smaller than in the measured structure from which it began. The calculation leaves out thermal and zero-point expansion."]}, "run_times": {"this_property": ["HSE06 single point with band energies (42 atoms, 18 k-points, bands at 6 k-points): 19 s on 16 vCPUs (AMD EPYC).", "r²SCAN single point, 2 runs (42 atoms): 7 s (36 k-points) and 12 s (96 k-points) on 16 vCPUs (AMD EPYC).", "r²SCAN single point with band energies, 3 runs (42 atoms, 36 k-points): from 7 s (bands at 30 k-points) to 14 s (bands at 124 k-points) on 16 vCPUs (AMD EPYC), summing to 30 s.", "r²SCAN+SOC single point with band energies (42 atoms, 36 k-points, with a search for the band edges over many further k-points): 19 s on 16 vCPUs (AMD EPYC).", "Together these used 23 vCPU-minutes.", "Of these, the runs added for a study of the band edges with spin–orbit coupling (methods run: r²SCAN, r²SCAN+SOC) used 18 vCPU-minutes.", "A calculation may also rest on runs that weren't added for it."]}}